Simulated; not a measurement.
{"series": "On bare α-Fe₂O₃(01-12), one Fe atom takes 2 of an anionic ligand", "what_changes": "the ligand", "about": "These values are gathered from the members' own records, and the series may have further members that aren't given here. A pair of members is compared in the methods that have both. The methods disagree on it if two put it in opposite orders, each by more than any stated margin, and it's otherwise too close to tell if one is within that margin. Signs are counted likewise. A percentage is null where the mean size is within the margin. Agreement between methods doesn't show that they're right.", "quantities": [{"quantity": "the energy to take up the last ligand from its acid, in eV", "methods_and_checks": ["A model of a step in thermal atomic layer etching. Materials and reagents are varied systematically, so this pair needn't be a known or workable etch. Each value is the energy of its equation's right side less the left, so a large positive one is a very unfavourable step. What isn't in square brackets is a gas. Each gas is the one written molecule, though some would condense or form dimers, as those of Al and Ga do strongly. Plane-wave PAW DFT, with no zero-point terms. Learned potentials proposed the structures, r²SCAN+rVV10 converged them, and any other method is a single point on those. RPBE has no dispersion term, so can put a state that dispersion binds, as it does a large adsorbed molecule, far too high. This sort missed our check against whether acetylacetone etches oxide powders continuously, a little or not at all, which tests only an order. Over 9 cases, the energy of an atom's whole removal from one flat face in r²SCAN+rVV10 put 7 of 20 like pairs (35%) in the measured order, where the mark was 75% and chance gives 50%. So these energies alone don't tell which oxides an acid etches. No other acid was tested. Split afterwards, 4 of 6 pairs of one valence were right, but only 3 of the other 14. The likely reason is that these energies lack the entropy of the gas that is used up, and so favour a metal that takes more ligands. With two or more ligands on the atom, one search alone can miss a far lower form. "], "members": [{"member": "HCOO", "note": "[Fe with 1 HCOO, 1 H] + HCOOH → [Fe with 2 HCOO, 2 H]. With 2 HCOO, 1 of the surface's own O has changed site. That state's energy includes this, on which the methods can differ much. By a learned potential, the surface with 2 HCOO on its Fe atom and 2 H on its O atoms is metastable by about 0.6 eV. HSE06-D3(BJ) is less sure here.", "r²SCAN+rVV10": -1.67, "HSE06-D3(BJ)": -1.6, "rev-vdW-DF2": -1.28, "RPBE": -0.57, "ωB97M-V": -1.77}, {"member": "OCH₃", "note": "[Fe with 1 OCH₃, 1 H] + CH₃OH → [Fe with 2 OCH₃, 2 H]. With 2 OCH₃, 1 of the surface's own O has changed site. That state's energy includes this, on which the methods can differ much. HSE06-D3(BJ) is less sure here.", "r²SCAN+rVV10": -1.48, "HSE06-D3(BJ)": -1.39, "rev-vdW-DF2": -1.18, "ωB97M-V": -1.58}, {"member": "acac", "note": "[Fe with 1 acac, 1 H] + Hacac → [Fe with 2 acac, 2 H]. With 2 acac, the Fe atom has moved 2.1 Å from its site, and is already partly removed. acac is acetylacetonate. By a learned potential, the surface with 2 acac on its Fe atom and 2 H on its O atoms is metastable by about 0.8 eV. HSE06-D3(BJ) is less sure here.", "r²SCAN+rVV10": -1.18, "HSE06-D3(BJ)": -1.21, "rev-vdW-DF2": -0.64, "RPBE": 0.36, "ωB97M-V": -1.53}, {"member": "hfac", "note": "[Fe with 1 hfac, 1 H] + Hhfac → [Fe with 2 hfac, 2 H]. With 2 hfac, the Fe atom has moved 2.1 Å from its site, and is already partly removed. hfac is hexafluoroacetylacetonate. By a learned potential, the surface with 2 hfac on its Fe atom and 2 H on its O atoms is metastable by about 0.8 eV. HSE06-D3(BJ) is less sure here. Its own record lists a doubt.", "r²SCAN+rVV10": -1.46, "HSE06-D3(BJ)": -1.32, "rev-vdW-DF2": -0.8, "RPBE": 0.43, "ωB97M-V": -1.76}]}]}